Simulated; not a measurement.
{"pair": "Rb–Mo", "atomic_numbers": [37, 42], "series": ["Short-range repulsion between Rb and another atom", "Short-range repulsion between Mo and another atom"], "about": "The energy of two neutral atoms as they're pushed together, over that of the separate atoms in the same method. It sets how an ion scatters and slows in plasma etching, sputtering and implantation. Each value is that of the lowest electronic state found with the nuclei at rest. A real collision can be too fast to stay in that state, and can eject electrons, and in a solid the neighbours change the last few eV.", "method": "All-electron calculations in PySCF, spin-unrestricted, with scalar relativity (spin-free X2C), Gaussian nuclei, density fitting and no spin–orbit coupling. The basis is Dyall's uncontracted all-electron triple-zeta one, to which we added even-tempered diffuse functions, and d and f functions in its gaps. It has no counterpoise correction. Of the functionals, r²SCAN is the main one, and only ωB97M-V has a term for dispersion.", "search": "At each distance r²SCAN searched the spins and the numbers of filled σ, π, δ and φ orbitals, in the like double-zeta basis, with real orbitals and the symmetry C2v. It moved one electron at a time, tried the neighbouring distances' configurations and orbitals, and tried opposite spins on the two atoms. The other methods ranked up to twelve of its configurations within 2 eV of its lowest, in that basis. Its own lowest few and each of theirs were then run in the triple-zeta basis, where each method gives its lowest. They all start from r²SCAN's orbitals, so they can miss a state that it puts higher or lacks, as where Hartree–Fock would part the two spins further, or slide into another of the same symmetry. No solution's stability was tested, so one may be a saddle point, and too high. For each free atom, up to eight within 2 eV were run in every method. A d-block atom was also run from every high-spin filling of its s and d orbitals, and of their hybrids. Under about 100 eV, Hartree–Fock then made a like search of its own for the pair, and gives the lower of its two results. MP2 and CCSD(T) weren't run on that search's states.", "correlated_methods": "CCSD(T) is unrestricted MP2 in the triple-zeta basis, plus the difference between CCSD(T) and MP2 in the double-zeta one, without its highest empty orbitals. For the pair it's the lowest over the configurations that are lowest in r²SCAN, ωB97M-V or MP2. A run with an amplitude over 0.6 has broken down, and isn't counted, for the pair or for an atom. CCSD(T) also needs the same Hartree–Fock determinant in both bases. So under 100 eV it isn't given where a jump in the difference between their MP2 correlation energies suggests otherwise, as at about 0.2% of points. MP2 and CCSD(T) correlate the outer 33 of the 79 electrons, and are given only at distances where a gap still lies between those and the rest. In MP2 tests of four heavy pairs that freeze shallow shells, that raised the repulsion by up to 4% at 20 to 110 eV, and by up to 16% at a few eV.", "formulas": "ZBL, Kr–C and Molière aren't calculations of this pair. They're the general screened Coulomb formulas that simulators of sputtering and implantation use, with the last two on Firsov's screening length, as in SDTrimSP's manual (Mutzke et al., report IPP 2019-02).", "numerical_checks": "A sample of 89 pairs was searched again, about twice as widely. Atoms with open d shells are the hardest to search, and there is one such atom in 39 of those pairs, and two in 14. Of the sample's 1845 distances, the second search was over 0.05 eV lower at 5 (at worst by 0.08 eV, for Mg–La at 2.2 Å, or 4% of its energy of 2.11 eV), and the first at 4 (at worst by 0.12 eV, for Br–Zr at 2 Å, or 7.1% of its energy of -1.67 eV). At 24 test geometries of 12 pairs, a much finer grid, exact integrals on the same density, and dropping fewer nearly dependent functions each moved r²SCAN's repulsion by at most 0.004 eV, and at most 0.7%.", "lab_check": "This sort of pair hasn't been checked against measurements, which we have only for pairs of noble gases. Pairs of noble gases missed our check against 26 curves of 14 pairs, which were fitted to the scattering of fast beams between 1954 and 1974, and mostly come from one review (Leonas, Sov. Phys. Usp. 15, 266 (1973)). At the middles of those curves, from 0.4 to 78 eV, r²SCAN's closest approach is off by a mean 5.4% (the mark was 5%, the signed mean is +3.7% and the worst 13%), CCSD(T)'s by 5.4% and the ZBL formula's by 9.7%. In its changes between pairs, of a mean 0.61 Å, r²SCAN is off by 21% (the mark was a third), with the right sign in 219 of the 222 over 0.1 Å.", "doubts": ["Some of these results are doubtful; see the notes after them."], "free_atoms_in_r²SCAN": {"Rb": {"spin": 1, "highest_filled_level_eV": -2.49}, "Mo": {"spin": 6, "highest_filled_level_eV": -4.82}}, "energies_eV": [{"distance_Å": 0.3, "r²SCAN": 9621.5, "LDA": 9596.5, "PBE0": 9615.6, "ωB97M-V": 9620.9, "Hartree–Fock": 9636.8, "ZBL": 9729.1, "Kr–C": 9376.8, "Molière": 9889.3}, {"distance_Å": 0.35, "r²SCAN": 6435.6, "LDA": 6415.5, "PBE0": 6431.0, "ωB97M-V": 6435.3, "Hartree–Fock": 6447.5, "ZBL": 6532.7, "Kr–C": 6299.4, "Molière": 6941.4}, {"distance_Å": 0.4, "r²SCAN": 4533.7, "LDA": 4516.9, "PBE0": 4530.1, "ωB97M-V": 4533.6, "Hartree–Fock": 4544.2, "ZBL": 4539.1, "Kr–C": 4368.4, "Molière": 5026.3}, {"distance_Å": 0.45, "r²SCAN": 3279.2, "LDA": 3265.5, "PBE0": 3277.2, "ωB97M-V": 3279.5, "Hartree–Fock": 3292.2, "MP2": 3283.6, "CCSD(T)": 3285.4, "ZBL": 3241.5, "Kr–C": 3107.8, "Molière": 3721.2}, {"distance_Å": 0.5, "r²SCAN": 2340.1, "LDA": 2329.3, "PBE0": 2338.2, "ωB97M-V": 2339.8, "Hartree–Fock": 2347.8, "MP2": 2341.4, "CCSD(T)": 2342.8, "ZBL": 2367.1, "Kr–C": 2258.5, "Molière": 2800.4}, {"distance_Å": 0.6, "r²SCAN": 1278.4, "LDA": 1270.4, "PBE0": 1277.4, "ωB97M-V": 1278.3, "Hartree–Fock": 1285.2, "MP2": 1278.3, "CCSD(T)": 1279.7, "ZBL": 1330.0, "Kr–C": 1255.2, "Molière": 1641.8}, {"distance_Å": 0.7, "r²SCAN": 764.5, "LDA": 758.0, "PBE0": 763.9, "ωB97M-V": 764.5, "Hartree–Fock": 771.3, "MP2": 764.3, "CCSD(T)": 765.7, "ZBL": 787.5, "Kr–C": 735.4, "Molière": 993.6}, {"distance_Å": 0.8, "r²SCAN": 481.7, "LDA": 476.1, "PBE0": 481.2, "ωB97M-V": 481.6, "Hartree–Fock": 488.4, "MP2": 481.6, "CCSD(T)": 482.9, "ZBL": 484.8, "Kr–C": 447.9, "Molière": 614.6}, {"distance_Å": 0.9, "r²SCAN": 309.3, "LDA": 304.2, "PBE0": 308.9, "ωB97M-V": 309.2, "Hartree–Fock": 316.1, "MP2": 308.9, "CCSD(T)": 310.5, "ZBL": 307.7, "Kr–C": 280.8, "Molière": 386.4}, {"distance_Å": 1.0, "r²SCAN": 199.8, "LDA": 195.3, "PBE0": 199.5, "ωB97M-V": 200.0, "Hartree–Fock": 207.5, "MP2": 198.9, "CCSD(T)": 201.0, "ZBL": 200.2, "Kr–C": 179.9, "Molière": 246.0}, {"distance_Å": 1.1, "r²SCAN": 130.6, "LDA": 126.7, "PBE0": 130.2, "ωB97M-V": 130.8, "Hartree–Fock": 137.5, "MP2": 129.7, "CCSD(T)": 131.4, "ZBL": 133.2, "Kr–C": 117.1, "Molière": 158.2}, {"distance_Å": 1.2, "r²SCAN": 86.34, "LDA": 82.85, "PBE0": 86.14, "ωB97M-V": 86.5, "Hartree–Fock": 92.51, "MP2": 85.52, "CCSD(T)": 86.98, "ZBL": 90.3, "Kr–C": 77.24, "Molière": 102.6}, {"distance_Å": 1.3, "r²SCAN": 57.45, "LDA": 54.57, "PBE0": 57.28, "ωB97M-V": 57.59, "Hartree–Fock": 63.19, "MP2": 56.94, "CCSD(T)": 58.07, "ZBL": 62.31, "Kr–C": 51.44, "Molière": 67.01}, {"distance_Å": 1.4, "r²SCAN": 38.7, "LDA": 36.11, "PBE0": 38.55, "ωB97M-V": 38.78, "Hartree–Fock": 44.06, "MP2": 38.16, "CCSD(T)": 39.19, "ZBL": 43.69, "Kr–C": 34.53, "Molière": 44.02}, {"distance_Å": 1.5, "r²SCAN": 26.32, "LDA": 23.9, "PBE0": 26.16, "ωB97M-V": 26.16, "Hartree–Fock": 31.16, "MP2": 25.74, "CCSD(T)": 26.67, "ZBL": 31.09, "Kr–C": 23.33, "Molière": 29.07}, {"distance_Å": 1.6, "r²SCAN": 18.03, "LDA": 15.6, "PBE0": 17.68, "ωB97M-V": 17.61, "Hartree–Fock": 22.05, "MP2": 17.26, "CCSD(T)": 18.06, "ZBL": 22.42, "Kr–C": 15.84, "Molière": 19.28}, {"distance_Å": 1.8, "r²SCAN": 8.597, "LDA": 6.531, "PBE0": 8.312, "ωB97M-V": 8.093, "Hartree–Fock": 11.55, "MP2": 8.168, "CCSD(T)": 8.504, "ZBL": 12.08, "Kr–C": 7.402, "Molière": 8.577}, {"distance_Å": 2.0, "r²SCAN": 4.29, "LDA": 2.829, "PBE0": 4.222, "ωB97M-V": 4.017, "Hartree–Fock": 6.48, "MP2": 4.244, "CCSD(T)": 4.208, "ZBL": 6.768, "Kr–C": 3.505, "Molière": 3.864}, {"distance_Å": 2.2, "r²SCAN": 2.165, "LDA": 1.063, "PBE0": 2.142, "ωB97M-V": 1.895, "Hartree–Fock": 3.833, "MP2": 2.295, "CCSD(T)": 2.033, "ZBL": 3.912, "Kr–C": 1.677, "Molière": 1.758}, {"distance_Å": 2.4, "r²SCAN": 1.069, "LDA": 0.149, "PBE0": 1.046, "ωB97M-V": 0.732, "Hartree–Fock": 2.355, "MP2": 1.178, "CCSD(T)": 0.854, "ZBL": 2.315, "Kr–C": 0.809, "Molière": 0.807}, {"distance_Å": 2.6, "r²SCAN": 0.418, "LDA": -0.395, "PBE0": 0.371, "ωB97M-V": 0.015, "Hartree–Fock": 1.471, "MP2": 0.482, "CCSD(T)": 0.14, "ZBL": 1.396, "Kr–C": 0.393, "Molière": 0.373}, {"distance_Å": 2.8, "r²SCAN": 0.007, "LDA": -0.743, "PBE0": -0.064, "ωB97M-V": -0.435, "Hartree–Fock": 0.909, "MP2": 0.045, "CCSD(T)": -0.303, "ZBL": 0.853, "Kr–C": 0.192, "Molière": 0.173}, {"distance_Å": 3.0, "r²SCAN": -0.248, "LDA": -0.939, "PBE0": -0.333, "ωB97M-V": -0.701, "Hartree–Fock": 0.541, "MP2": -0.218, "CCSD(T)": -0.562, "ZBL": 0.527, "Kr–C": 0.095, "Molière": 0.081}], "closest_approach": {"about": "The turning point of a head-on collision with that energy in the centre-of-mass frame, by interpolating each method's energies.", "values": [{"energy_eV": 1, "distance_Å": {"r²SCAN": 2.417, "LDA": 2.21, "PBE0": 2.411, "ωB97M-V": 2.344, "Hartree–Fock": 2.761, "MP2": 2.443, "CCSD(T)": 2.369, "ZBL": 2.735, "Kr–C": 2.342, "Molière": 2.345}, "formulas'_errors_in_%_of_r²SCAN's_distance": {"ZBL": 13.2, "Kr–C": -3.1, "Molière": -3.0}, "of_the_methods_but_Hartree–Fock": {"spread_in_%_of_r²SCAN's_distance": 9.6, "against_ZBL": "all stop the atoms closer together"}}, {"energy_eV": 3, "distance_Å": {"r²SCAN": 2.105, "LDA": 1.986, "PBE0": 2.101, "ωB97M-V": 2.081, "Hartree–Fock": 2.299, "MP2": 2.113, "CCSD(T)": 2.095, "ZBL": 2.3, "Kr–C": 2.042, "Molière": 2.064}, "formulas'_errors_in_%_of_r²SCAN's_distance": {"ZBL": 9.3, "Kr–C": -3.0, "Molière": -1.9}, "of_the_methods_but_Hartree–Fock": {"spread_in_%_of_r²SCAN's_distance": 6.0, "against_ZBL": "all stop the atoms closer together"}}, {"energy_eV": 10, "distance_Å": {"r²SCAN": 1.758, "LDA": 1.701, "PBE0": 1.749, "ωB97M-V": 1.744, "Hartree–Fock": 1.848, "MP2": 1.743, "CCSD(T)": 1.756, "ZBL": 1.864, "Kr–C": 1.72, "Molière": 1.762}, "formulas'_errors_in_%_of_r²SCAN's_distance": {"ZBL": 6.0, "Kr–C": -2.1, "Molière": 0.2}, "of_the_methods_but_Hartree–Fock": {"spread_in_%_of_r²SCAN's_distance": 3.2, "against_ZBL": "all stop the atoms closer together"}}, {"energy_eV": 30, "distance_Å": {"r²SCAN": 1.466, "LDA": 1.445, "PBE0": 1.465, "ωB97M-V": 1.465, "Hartree–Fock": 1.511, "MP2": 1.461, "CCSD(T)": 1.469, "ZBL": 1.511, "Kr–C": 1.436, "Molière": 1.492}, "formulas'_errors_in_%_of_r²SCAN's_distance": {"ZBL": 3.1, "Kr–C": -2.1, "Molière": 1.8}, "of_the_methods_but_Hartree–Fock": {"spread_in_%_of_r²SCAN's_distance": 1.7, "against_ZBL": "all stop the atoms closer together"}}, {"energy_eV": 100, "distance_Å": {"r²SCAN": 1.164, "LDA": 1.155, "PBE0": 1.164, "ωB97M-V": 1.165, "Hartree–Fock": 1.18, "MP2": 1.162, "CCSD(T)": 1.166, "ZBL": 1.173, "Kr–C": 1.138, "Molière": 1.206}, "formulas'_errors_in_%_of_r²SCAN's_distance": {"ZBL": 0.8, "Kr–C": -2.3, "Molière": 3.6}, "of_the_methods_but_Hartree–Fock": {"spread_in_%_of_r²SCAN's_distance": 0.9, "against_ZBL": "all stop the atoms closer together"}}, {"energy_eV": 300, "distance_Å": {"r²SCAN": 0.907, "LDA": 0.903, "PBE0": 0.907, "ωB97M-V": 0.907, "Hartree–Fock": 0.912, "MP2": 0.907, "CCSD(T)": 0.908, "ZBL": 0.906, "Kr–C": 0.885, "Molière": 0.956}, "formulas'_errors_in_%_of_r²SCAN's_distance": {"ZBL": -0.1, "Kr–C": -2.4, "Molière": 5.4}, "of_the_methods_but_Hartree–Fock": {"spread_in_%_of_r²SCAN's_distance": 0.5, "against_ZBL": "they disagree on the sign"}}, {"energy_eV": 1000, "distance_Å": {"r²SCAN": 0.646, "LDA": 0.645, "PBE0": 0.646, "ωB97M-V": 0.646, "Hartree–Fock": 0.647, "MP2": 0.646, "CCSD(T)": 0.646, "ZBL": 0.653, "Kr–C": 0.641, "Molière": 0.699}, "formulas'_errors_in_%_of_r²SCAN's_distance": {"ZBL": 1.1, "Kr–C": -0.7, "Molière": 8.1}, "of_the_methods_but_Hartree–Fock": {"spread_in_%_of_r²SCAN's_distance": 0.3, "against_ZBL": "all stop the atoms closer together"}}, {"energy_eV": 3000, "distance_Å": {"r²SCAN": 0.4632, "LDA": 0.4626, "PBE0": 0.4632, "ωB97M-V": 0.4633, "Hartree–Fock": 0.4638, "MP2": 0.463, "CCSD(T)": 0.463, "ZBL": 0.462, "Kr–C": 0.4554, "Molière": 0.4877}, "formulas'_errors_in_%_of_r²SCAN's_distance": {"ZBL": -0.3, "Kr–C": -1.7, "Molière": 5.3}, "of_the_methods_but_Hartree–Fock": {"spread_in_%_of_r²SCAN's_distance": 0.1, "against_ZBL": "all stop the atoms farther apart"}}]}, "momentum_transfer_cross_section": {"about": "The classical scattering integral of 1 − cos θ over the impact area, at that energy in the centre-of-mass frame, by our own quadrature. A calculated curve counts only where it's positive, so the pair's attraction is left out. The nuclear stopping is the energy that the moving atom loses to one at rest, integrated over the impact area, and so is that area times half its loss in a head-on collision. It's for the elements' mean masses, and leaves out electronic stopping.", "values": [{"energy_eV": 100, "area_Å²": {"r²SCAN": 4.9, "LDA": 4.83, "PBE0": 4.89, "ωB97M-V": 4.91, "MP2": 4.88, "CCSD(T)": 4.92, "ZBL": 5.03, "Kr–C": 4.69, "Molière": 5.2}, "formulas'_errors_in_%_of_r²SCAN's_area": {"ZBL": 2.7, "Kr–C": -4.2, "Molière": 6.1}, "nuclear_stopping": {"Rb on Mo": {"energy_in_the_laboratory_eV": 189, "eV_Å²": {"r²SCAN": 462.0, "ZBL": 474.0}}, "Mo on Rb": {"energy_in_the_laboratory_eV": 212, "eV_Å²": {"r²SCAN": 518.0, "ZBL": 532.0}}}}, {"energy_eV": 300, "area_Å²": {"r²SCAN": 3.07, "LDA": 3.05, "PBE0": 3.07, "ωB97M-V": 3.08, "MP2": 3.07, "CCSD(T)": 3.08, "ZBL": 3.07, "Kr–C": 2.93, "Molière": 3.37}, "formulas'_errors_in_%_of_r²SCAN's_area": {"ZBL": -0.1, "Kr–C": -4.7, "Molière": 9.6}, "nuclear_stopping": {"Rb on Mo": {"energy_in_the_laboratory_eV": 567, "eV_Å²": {"r²SCAN": 868.0, "ZBL": 868.0}}, "Mo on Rb": {"energy_in_the_laboratory_eV": 637, "eV_Å²": {"r²SCAN": 975.0, "ZBL": 974.0}}}}, {"energy_eV": 1000, "area_Å²": {"r²SCAN": 1.65, "LDA": 1.64, "PBE0": 1.64, "ωB97M-V": 1.65, "MP2": 1.65, "CCSD(T)": 1.65, "ZBL": 1.66, "Kr–C": 1.6, "Molière": 1.89}, "formulas'_errors_in_%_of_r²SCAN's_area": {"ZBL": 0.8, "Kr–C": -3.0, "Molière": 14.9}, "nuclear_stopping": {"Rb on Mo": {"energy_in_the_laboratory_eV": 1891, "eV_Å²": {"r²SCAN": 1550.0, "ZBL": 1560.0}}, "Mo on Rb": {"energy_in_the_laboratory_eV": 2123, "eV_Å²": {"r²SCAN": 1740.0, "ZBL": 1750.0}}}}, {"energy_eV": 3000, "area_Å²": {"r²SCAN": 0.854, "LDA": 0.852, "PBE0": 0.854, "ωB97M-V": 0.854, "MP2": 0.854, "CCSD(T)": 0.854, "ZBL": 0.865, "Kr–C": 0.838, "Molière": 0.984}, "formulas'_errors_in_%_of_r²SCAN's_area": {"ZBL": 1.3, "Kr–C": -1.8, "Molière": 15.2}, "nuclear_stopping": {"Rb on Mo": {"energy_in_the_laboratory_eV": 5672, "eV_Å²": {"r²SCAN": 2410.0, "ZBL": 2450.0}}, "Mo on Rb": {"energy_in_the_laboratory_eV": 6368, "eV_Å²": {"r²SCAN": 2710.0, "ZBL": 2750.0}}}}]}, "electronic_states": {"about": "In r²SCAN. The screening is the energy as a share of the bare nuclei's repulsion. The spin is the excess of electrons with one spin over those with the other, or 2S. Where S² is well over S(S + 1), the determinant mixes several spin states, and its spin needn't be the true ground state's. Other methods' spins are given where their lowest configuration's differs. A dipole is positive if the second atom's end is. The next configuration's energy is over the lowest's, and is given only where one that was run lies within 1 eV. It has to differ in its numbers of σ, π, δ or φ electrons, or of doubly filled orbitals.", "values": [{"distance_Å": 0.3, "screening": 0.129, "electrons": "30 σ, 36 π, 12 δ, 1 φ", "spin": 1, "S²": 0.75, "highest_filled_level_eV": -4.47, "dipole_D": -1.62, "starts_tried": 9}, {"distance_Å": 0.35, "screening": 0.101, "electrons": "30 σ, 36 π, 12 δ, 1 φ", "spin": 1, "S²": 0.75, "highest_filled_level_eV": -1.0, "dipole_D": -2.08, "starts_tried": 11}, {"distance_Å": 0.4, "screening": 0.081, "electrons": "31 σ, 36 π, 12 δ", "spin": 1, "S²": 0.75, "highest_filled_level_eV": -2.44, "dipole_D": 4.01, "starts_tried": 8}, {"distance_Å": 0.45, "screening": 0.0659, "electrons": "31 σ, 36 π, 12 δ", "spin": 1, "S²": 0.76, "highest_filled_level_eV": -5.12, "dipole_D": -0.06, "starts_tried": 7}, {"distance_Å": 0.5, "screening": 0.0523, "electrons": "31 σ, 36 π, 12 δ", "spin": 1, "S²": 0.76, "highest_filled_level_eV": -5.46, "dipole_D": -0.46, "next_configuration_eV": 0.46, "starts_tried": 6}, {"distance_Å": 0.6, "screening": 0.0343, "electrons": "32 σ, 35 π, 12 δ", "spin": 1, "S²": 0.76, "highest_filled_level_eV": -4.86, "dipole_D": -1.27, "starts_tried": 9}, {"distance_Å": 0.7, "screening": 0.0239, "electrons": "32 σ, 35 π, 12 δ", "spin": 1, "S²": 0.76, "highest_filled_level_eV": -4.94, "dipole_D": -1.52, "next_configuration_eV": 0.62, "starts_tried": 10}, {"distance_Å": 0.8, "screening": 0.0172, "electrons": "31 σ, 36 π, 12 δ", "spin": 1, "S²": 0.77, "highest_filled_level_eV": -4.94, "dipole_D": -0.39, "next_configuration_eV": 0.15, "starts_tried": 11}, {"distance_Å": 0.9, "screening": 0.0124, "electrons": "32 σ, 35 π, 12 δ", "spin": 1, "S²": 0.75, "highest_filled_level_eV": -5.0, "dipole_D": -0.42, "next_configuration_eV": 0.07, "starts_tried": 13}, {"distance_Å": 1.0, "screening": 0.00893, "electrons": "33 σ, 34 π, 12 δ", "spin": 3, "S²": 3.75, "highest_filled_level_eV": -4.67, "dipole_D": -0.92, "spin_in_other_methods": {"ωB97M-V": 1, "Hartree–Fock": 1}, "next_configuration_eV": 0.29, "starts_tried": 19}, {"distance_Å": 1.1, "screening": 0.00642, "electrons": "33 σ, 34 π, 12 δ", "spin": 3, "S²": 3.76, "highest_filled_level_eV": -4.79, "dipole_D": -0.4, "next_configuration_eV": 0.26, "starts_tried": 18}, {"distance_Å": 1.2, "screening": 0.00463, "electrons": "34 σ, 34 π, 11 δ", "spin": 3, "S²": 3.76, "highest_filled_level_eV": -4.89, "dipole_D": 0.08, "spin_in_other_methods": {"LDA": 1, "ωB97M-V": 1, "MP2": 1, "CCSD(T)": 1}, "next_configuration_eV": 0.17, "starts_tried": 20}, {"distance_Å": 1.3, "screening": 0.00334, "electrons": "34 σ, 34 π, 11 δ", "spin": 3, "S²": 3.76, "highest_filled_level_eV": -4.29, "dipole_D": 0.13, "next_configuration_eV": 0.95, "starts_tried": 21}, {"distance_Å": 1.4, "screening": 0.00242, "electrons": "34 σ, 34 π, 11 δ", "spin": 3, "S²": 3.76, "highest_filled_level_eV": -3.57, "dipole_D": -0.07, "next_configuration_eV": 0.57, "starts_tried": 17}, {"distance_Å": 1.5, "screening": 0.00176, "electrons": "34 σ, 34 π, 11 δ", "spin": 3, "S²": 3.76, "highest_filled_level_eV": -3.06, "dipole_D": -0.43, "spin_in_other_methods": {"Hartree–Fock": 5}, "next_configuration_eV": 0.22, "starts_tried": 21}, {"distance_Å": 1.6, "screening": 0.00129, "electrons": "34 σ, 35 π, 10 δ", "spin": 3, "S²": 3.77, "highest_filled_level_eV": -2.97, "dipole_D": -0.76, "spin_in_other_methods": {"Hartree–Fock": 5}, "next_configuration_eV": 0.04, "starts_tried": 22}, {"distance_Å": 1.8, "screening": 0.000692, "electrons": "34 σ, 35 π, 10 δ", "spin": 3, "S²": 3.79, "highest_filled_level_eV": -2.73, "dipole_D": -1.92, "spin_in_other_methods": {"Hartree–Fock": 5}, "next_configuration_eV": 0.25, "starts_tried": 21}, {"distance_Å": 2.0, "screening": 0.000383, "electrons": "35 σ, 34 π, 10 δ", "spin": 5, "S²": 8.81, "highest_filled_level_eV": -3.13, "dipole_D": -5.78, "spin_in_other_methods": {"LDA": 3, "ωB97M-V": 3}, "next_configuration_eV": 0.31, "starts_tried": 20}, {"distance_Å": 2.2, "screening": 0.000213, "electrons": "35 σ, 34 π, 10 δ", "spin": 5, "S²": 8.85, "highest_filled_level_eV": -3.16, "dipole_D": -5.79, "next_configuration_eV": 0.55, "starts_tried": 16}, {"distance_Å": 2.4, "screening": 0.000115, "electrons": "35 σ, 34 π, 10 δ", "spin": 5, "S²": 8.91, "highest_filled_level_eV": -2.97, "dipole_D": -5.53, "next_configuration_eV": 0.71, "starts_tried": 16}, {"distance_Å": 2.6, "screening": 4.85e-05, "electrons": "35 σ, 34 π, 10 δ", "spin": 5, "S²": 8.95, "highest_filled_level_eV": -2.9, "dipole_D": -5.17, "next_configuration_eV": 0.7, "starts_tried": 16}, {"distance_Å": 2.8, "screening": 8.53e-07, "electrons": "35 σ, 34 π, 10 δ", "spin": 5, "S²": 8.98, "highest_filled_level_eV": -2.86, "dipole_D": -4.94, "next_configuration_eV": 0.61, "starts_tried": 17}, {"distance_Å": 3.0, "screening": -3.32e-05, "electrons": "35 σ, 34 π, 10 δ", "spin": 5, "S²": 9.01, "highest_filled_level_eV": -2.83, "dipole_D": -4.81, "next_configuration_eV": 0.55, "starts_tried": 17}]}, "convergence_with_the_basis": [{"distance_Å": 0.45, "r²SCAN_eV": {"double_zeta": 3297.8, "triple_zeta": 3279.2, "quadruple_zeta": 3276.5}, "triple_over_quadruple_in_%": 0.1}, {"distance_Å": 0.9, "r²SCAN_eV": {"double_zeta": 310.4, "triple_zeta": 309.3, "quadruple_zeta": 308.0}, "triple_over_quadruple_in_%": 0.4}, {"distance_Å": 1.5, "r²SCAN_eV": {"double_zeta": 26.7, "triple_zeta": 26.32, "quadruple_zeta": 26.17}, "triple_over_quadruple_in_%": 0.5}, {"distance_Å": 2.2, "r²SCAN_eV": {"double_zeta": 2.174, "triple_zeta": 2.165, "quadruple_zeta": 2.146}, "triple_over_quadruple_in_%": 0.9}], "against_VASP": {"about": "How close VASP's PAW files can come. These are other runs than those above: r²SCAN without spin and with Fermi smearing of 0.3 eV, for the pair and its atoms, so that both codes treat spin and occupations alike. The values are free energies. VASP had its PBE-made files, a cubic box of 11 Å and the stated cutoff. Its error is against PySCF with all electrons, and includes those of its frozen cores, its overlapping spheres, its cutoff and its box, and that of PySCF's basis. The box's reached 3.5% in tests with Cs, at 3 eV. VASP's error is given as a percentage only where the all-electron repulsion is over 3 eV. A null is a run that didn't converge or finish, as VASP's may not where its spheres overlap far.", "values": [{"distance_Å": 1.0, "all_electrons_eV": 196.0, "VASP_eV": {"Rb_pv and Mo at 400 eV": 93.8, "Rb_sv and Mo_pv at 400 eV": 184.9, "Rb_sv_GW and Mo_sv_GW at 900 eV": 191.8}, "error_in_%": {"Rb_pv and Mo at 400 eV": -52.1, "Rb_sv and Mo_pv at 400 eV": -5.7, "Rb_sv_GW and Mo_sv_GW at 900 eV": -2.1}}, {"distance_Å": 1.1, "all_electrons_eV": 126.7, "VASP_eV": {"Rb_pv and Mo at 400 eV": 64.42, "Rb_sv and Mo_pv at 400 eV": 129.7, "Rb_sv_GW and Mo_sv_GW at 900 eV": 131.8}, "error_in_%": {"Rb_pv and Mo at 400 eV": -49.2, "Rb_sv and Mo_pv at 400 eV": 2.3, "Rb_sv_GW and Mo_sv_GW at 900 eV": 4.0}}, {"distance_Å": 1.2, "all_electrons_eV": 82.43, "VASP_eV": {"Rb_pv and Mo at 400 eV": 44.26, "Rb_sv and Mo_pv at 400 eV": 90.97, "Rb_sv_GW and Mo_sv_GW at 900 eV": 87.94}, "error_in_%": {"Rb_pv and Mo at 400 eV": -46.3, "Rb_sv and Mo_pv at 400 eV": 10.4, "Rb_sv_GW and Mo_sv_GW at 900 eV": 6.7}}, {"distance_Å": 1.3, "all_electrons_eV": 54.02, "VASP_eV": {"Rb_pv and Mo at 400 eV": 30.64, "Rb_sv and Mo_pv at 400 eV": 62.4, "Rb_sv_GW and Mo_sv_GW at 900 eV": 57.68}, "error_in_%": {"Rb_pv and Mo at 400 eV": -43.3, "Rb_sv and Mo_pv at 400 eV": 15.5, "Rb_sv_GW and Mo_sv_GW at 900 eV": 6.8}}, {"distance_Å": 1.4, "all_electrons_eV": 35.4, "VASP_eV": {"Rb_pv and Mo at 400 eV": 21.39, "Rb_sv and Mo_pv at 400 eV": 41.49, "Rb_sv_GW and Mo_sv_GW at 900 eV": 37.2}, "error_in_%": {"Rb_pv and Mo at 400 eV": -39.6, "Rb_sv and Mo_pv at 400 eV": 17.2, "Rb_sv_GW and Mo_sv_GW at 900 eV": 5.1}}, {"distance_Å": 1.5, "all_electrons_eV": 22.99, "VASP_eV": {"Rb_pv and Mo at 400 eV": 14.9, "Rb_sv and Mo_pv at 400 eV": 26.77, "Rb_sv_GW and Mo_sv_GW at 900 eV": 23.59}, "error_in_%": {"Rb_pv and Mo at 400 eV": -35.2, "Rb_sv and Mo_pv at 400 eV": 16.4, "Rb_sv_GW and Mo_sv_GW at 900 eV": 2.6}}, {"distance_Å": 1.6, "all_electrons_eV": 14.66, "VASP_eV": {"Rb_pv and Mo at 400 eV": 10.21, "Rb_sv and Mo_pv at 400 eV": 16.79, "Rb_sv_GW and Mo_sv_GW at 900 eV": 14.76}, "error_in_%": {"Rb_pv and Mo at 400 eV": -30.4, "Rb_sv and Mo_pv at 400 eV": 14.5, "Rb_sv_GW and Mo_sv_GW at 900 eV": 0.7}}, {"distance_Å": 1.8, "all_electrons_eV": 5.362, "VASP_eV": {"Rb_pv and Mo at 400 eV": 4.328, "Rb_sv and Mo_pv at 400 eV": 6.019, "Rb_sv_GW and Mo_sv_GW at 900 eV": 5.404}, "error_in_%": {"Rb_pv and Mo at 400 eV": -19.3, "Rb_sv and Mo_pv at 400 eV": 12.3, "Rb_sv_GW and Mo_sv_GW at 900 eV": 0.8}}, {"distance_Å": 2.0, "all_electrons_eV": 1.404, "VASP_eV": {"Rb_pv and Mo at 400 eV": 1.411, "Rb_sv and Mo_pv at 400 eV": 1.703, "Rb_sv_GW and Mo_sv_GW at 900 eV": 1.48}}, {"distance_Å": 2.2, "all_electrons_eV": -0.123, "VASP_eV": {"Rb_pv and Mo at 400 eV": 0.106, "Rb_sv and Mo_pv at 400 eV": 0.055, "Rb_sv_GW and Mo_sv_GW at 900 eV": -0.055}}]}, "notes_on_the_results": {"doubts": ["At 2.2, 2.4, 2.6, 2.8, 3 Å a coupled-cluster amplitude is over 0.25, so one determinant describes the pair poorly, and MP2 and CCSD(T) are less sure there.", "At 0.35 Å the outermost electron's level is bound by under 1 eV, if at all, so the basis may hold it too tightly."]}, "run_times": ["a free atom's levels in PySCF, in r²SCAN and then Hartree–Fock, to choose its frozen core, 2 runs (1 atoms): 5 to 10 s each on 16 vCPUs (AMD EPYC).", "all-electron runs of a free atom in PySCF: a search of its configurations in r²SCAN, and then LDA, PBE0, ωB97M-V, Hartree–Fock, MP2 and CCSD(T), 2 runs (1 atoms): 39 to 209 s each on 16 vCPUs (AMD EPYC).", "all-electron runs of the pair at each distance in PySCF: a search of its configurations in r²SCAN, and then LDA, PBE0, ωB97M-V, Hartree–Fock, MP2 and CCSD(T) (2 atoms): 7,751 s on 32 vCPUs (AMD EPYC).", "a search of the pair's configurations, in all-electron Hartree–Fock in PySCF (2 atoms): 3,176 s on 16 vCPUs (AMD EPYC).", "all-electron runs of a free atom in PySCF, from each high-spin filling of its s and d orbitals: r²SCAN, LDA, PBE0, ωB97M-V, Hartree–Fock, MP2 and CCSD(T) (1 atoms): 227 s on 16 vCPUs (AMD EPYC).", "all-electron r²SCAN single points without spin in PySCF, of the pair and its atoms (2 atoms): 170 s on 16 vCPUs (Intel Xeon)."]}